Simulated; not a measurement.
{"series": "Wet etching by water, with 3 further water molecules: Si–H, with SiH₃ or GeH₃ on the centre", "what_changes": "the number of GeH₃ groups on the centre", "about": "These values are gathered from the members' own records, and the series may have further members that aren't given here. A pair of members is compared in the methods that have both. The methods disagree on it if two put it in opposite orders, each by more than any stated margin, and it's otherwise too close to tell if one is within that margin. Signs are counted likewise. A percentage is null where the mean size is within the margin. Agreement between methods doesn't show that they're right.", "quantities": [{"quantity": "the free-energy barrier at 25 °C, in kJ/mol, as the largest rise from the separate reactants, their complex or an intermediate", "methods_and_checks": ["Each cluster is a free molecule, whose name gives the bond that breaks after a dash, or as atoms 1 and 2 of its SMILES, and one step's rate isn't a film's etch rate. The functionals' values are def2-TZVPD single points by PySCF 2.15.1, in SMD water unless another continuum is named, on B3LYP-D4's structures, which a learned potential proposed, and with B3LYP-D4's vibrations. Any CCSD(T) is Psi4 1.11's DLPNO, with MP2's correction to the basis limit and ωB97M-V's solvation. The separate reactants are the cluster alone, and the etchant with its waters, each at 1 mol/L but for water, which is pure. Every method's barrier is along the path whose top is the lowest found by ωB97M-V, though it may start from a minimum beside that path, and every method's highest free energy is on that same path, which needn't be the lowest by the other methods. These calculations missed their check against measurements. ωB97M-V's barriers are 13 kJ/mol (17%) off on average for molecules in water, and order 49 of 53 clearly different pairs rightly, but its differences are about as far off as the measured ones are large. Against films' etch rates it's 27 kJ/mol (30%) off for Si, Ge and their compounds, and 44 (54%) too low for metals' oxides. It orders only 24 of 35 clear pairs of films rightly, and wrongly makes nitride faster than silica in dilute HF, and Ge slower than Si in H₂O₂."], "members": [{"member": "Si(SiH₃)₃–H", "note": "Associative.", "ωB97M-V": 145.2, "PBE0-D3(BJ)": 131.3, "r²SCAN-D4": 123.5, "LC-ωPBE-D3(BJ)": 146.7, "CCSD(T)": 160.9, "ωB97M-V in C-PCM": 155.5}, {"member": "Si(GeH₃)(SiH₃)₂–H", "note": "Associative.", "ωB97M-V": 141.3, "PBE0-D3(BJ)": 127.8, "r²SCAN-D4": 118.5, "LC-ωPBE-D3(BJ)": 143.3, "ωB97M-V in C-PCM": 149.0}, {"member": "Si(GeH₃)₂(SiH₃)–H", "note": "Associative.", "ωB97M-V": 142.0, "PBE0-D3(BJ)": 128.5, "r²SCAN-D4": 118.5, "LC-ωPBE-D3(BJ)": 143.8, "ωB97M-V in C-PCM": 150.9}, {"member": "Si(GeH₃)₃–H", "note": "Associative.", "ωB97M-V": 144.3, "PBE0-D3(BJ)": 130.5, "r²SCAN-D4": 119.6, "LC-ωPBE-D3(BJ)": 145.9, "ωB97M-V in C-PCM": 151.4}], "agreement": {"margin": 4.0, "all methods": {"on_each_member's_sign": {"agree": 4, "disagree": 0}, "on_each_pair's_order": {"agree": 0, "disagree": 0, "too_close_to_tell": 6}}, "PBE0-D3(BJ) against ωB97M-V": {"on_each_member's_sign": {"agree": 4, "disagree": 0}, "on_each_pair's_order": {"agree": 0, "disagree": 0, "too_close_to_tell": 6}, "mean_difference": -13.7, "mean_absolute_difference_as_percent_of_the_mean_size": 9.5, "mean_absolute_difference_in_changes_between_members_as_percent_of_their_mean_size": null}, "r²SCAN-D4 against ωB97M-V": {"on_each_member's_sign": {"agree": 4, "disagree": 0}, "on_each_pair's_order": {"agree": 0, "disagree": 0, "too_close_to_tell": 6}, "mean_difference": -23.2, "mean_absolute_difference_as_percent_of_the_mean_size": 16.2, "mean_absolute_difference_in_changes_between_members_as_percent_of_their_mean_size": null}, "LC-ωPBE-D3(BJ) against ωB97M-V": {"on_each_member's_sign": {"agree": 4, "disagree": 0}, "on_each_pair's_order": {"agree": 0, "disagree": 0, "too_close_to_tell": 6}, "mean_difference": 1.73, "mean_absolute_difference_as_percent_of_the_mean_size": 1.2, "mean_absolute_difference_in_changes_between_members_as_percent_of_their_mean_size": null}, "ωB97M-V in C-PCM against ωB97M-V": {"on_each_member's_sign": {"agree": 4, "disagree": 0}, "on_each_pair's_order": {"agree": 0, "disagree": 0, "too_close_to_tell": 6}, "mean_difference": 8.5, "mean_absolute_difference_as_percent_of_the_mean_size": 5.9, "mean_absolute_difference_in_changes_between_members_as_percent_of_their_mean_size": null}}}, {"quantity": "the path's highest free energy above the separate reactants at 25 °C, in kJ/mol", "methods_and_checks": ["Each cluster is a free molecule, whose name gives the bond that breaks after a dash, or as atoms 1 and 2 of its SMILES, and one step's rate isn't a film's etch rate. The functionals' values are def2-TZVPD single points by PySCF 2.15.1, in SMD water unless another continuum is named, on B3LYP-D4's structures, which a learned potential proposed, and with B3LYP-D4's vibrations. Any CCSD(T) is Psi4 1.11's DLPNO, with MP2's correction to the basis limit and ωB97M-V's solvation. The separate reactants are the cluster alone, and the etchant with its waters, each at 1 mol/L but for water, which is pure. Every method's barrier is along the path whose top is the lowest found by ωB97M-V, though it may start from a minimum beside that path, and every method's highest free energy is on that same path, which needn't be the lowest by the other methods. These calculations missed their check against measurements. ωB97M-V's barriers are 13 kJ/mol (17%) off on average for molecules in water, and order 49 of 53 clearly different pairs rightly, but its differences are about as far off as the measured ones are large. Against films' etch rates it's 27 kJ/mol (30%) off for Si, Ge and their compounds, and 44 (54%) too low for metals' oxides. It orders only 24 of 35 clear pairs of films rightly, and wrongly makes nitride faster than silica in dilute HF, and Ge slower than Si in H₂O₂."], "members": [{"member": "Si(SiH₃)₃–H", "ωB97M-V": 145.2, "PBE0-D3(BJ)": 131.3, "r²SCAN-D4": 123.5, "LC-ωPBE-D3(BJ)": 146.7, "CCSD(T)": 160.9, "ωB97M-V in C-PCM": 155.5}, {"member": "Si(GeH₃)(SiH₃)₂–H", "ωB97M-V": 141.3, "PBE0-D3(BJ)": 127.8, "r²SCAN-D4": 118.5, "LC-ωPBE-D3(BJ)": 143.3, "ωB97M-V in C-PCM": 149.0}, {"member": "Si(GeH₃)₂(SiH₃)–H", "ωB97M-V": 142.0, "PBE0-D3(BJ)": 128.5, "r²SCAN-D4": 118.5, "LC-ωPBE-D3(BJ)": 143.8, "ωB97M-V in C-PCM": 150.9}, {"member": "Si(GeH₃)₃–H", "ωB97M-V": 144.3, "PBE0-D3(BJ)": 130.5, "r²SCAN-D4": 119.6, "LC-ωPBE-D3(BJ)": 145.9, "ωB97M-V in C-PCM": 151.4}], "agreement": {"margin": 4.0, "all methods": {"on_each_member's_sign": {"agree": 4, "disagree": 0}, "on_each_pair's_order": {"agree": 0, "disagree": 0, "too_close_to_tell": 6}}, "PBE0-D3(BJ) against ωB97M-V": {"on_each_member's_sign": {"agree": 4, "disagree": 0}, "on_each_pair's_order": {"agree": 0, "disagree": 0, "too_close_to_tell": 6}, "mean_difference": -13.7, "mean_absolute_difference_as_percent_of_the_mean_size": 9.5, "mean_absolute_difference_in_changes_between_members_as_percent_of_their_mean_size": null}, "r²SCAN-D4 against ωB97M-V": {"on_each_member's_sign": {"agree": 4, "disagree": 0}, "on_each_pair's_order": {"agree": 0, "disagree": 0, "too_close_to_tell": 6}, "mean_difference": -23.2, "mean_absolute_difference_as_percent_of_the_mean_size": 16.2, "mean_absolute_difference_in_changes_between_members_as_percent_of_their_mean_size": null}, "LC-ωPBE-D3(BJ) against ωB97M-V": {"on_each_member's_sign": {"agree": 4, "disagree": 0}, "on_each_pair's_order": {"agree": 0, "disagree": 0, "too_close_to_tell": 6}, "mean_difference": 1.73, "mean_absolute_difference_as_percent_of_the_mean_size": 1.2, "mean_absolute_difference_in_changes_between_members_as_percent_of_their_mean_size": null}, "ωB97M-V in C-PCM against ωB97M-V": {"on_each_member's_sign": {"agree": 4, "disagree": 0}, "on_each_pair's_order": {"agree": 0, "disagree": 0, "too_close_to_tell": 6}, "mean_difference": 8.5, "mean_absolute_difference_as_percent_of_the_mean_size": 5.9, "mean_absolute_difference_in_changes_between_members_as_percent_of_their_mean_size": null}}}, {"quantity": "the free energy of the whole reaction with the neutral reagent, between separate molecules with no explicit water at 25 °C, in kJ/mol", "methods_and_checks": ["Each cluster is a free molecule, whose name gives the bond that breaks after a dash, or as atoms 1 and 2 of its SMILES, and one step's rate isn't a film's etch rate. The functionals' values are def2-TZVPD single points by PySCF 2.15.1, in SMD water unless another continuum is named, on B3LYP-D4's structures, which a learned potential proposed, and with B3LYP-D4's vibrations. Any CCSD(T) is Psi4 1.11's DLPNO, with MP2's correction to the basis limit and ωB97M-V's solvation. The separate reactants are the cluster alone, and the etchant with its waters, each at 1 mol/L but for water, which is pure.", "Against eight measured equilibria, ωB97M-V's net reactions are 28 kJ/mol (109%) too favourable for the four in which HF replaces a borate's OH, and 6 (47%) off on average for the rest."], "members": [{"member": "Si(SiH₃)₃–H", "ωB97M-V": -34.3, "PBE0-D3(BJ)": -27.4, "r²SCAN-D4": -38.5, "LC-ωPBE-D3(BJ)": -30.3, "CCSD(T)": -31.4, "ωB97M-V in C-PCM": -41.6}, {"member": "Si(GeH₃)(SiH₃)₂–H", "ωB97M-V": -35.6, "PBE0-D3(BJ)": -28.5, "r²SCAN-D4": -39.9, "LC-ωPBE-D3(BJ)": -31.5, "CCSD(T)": -33.2, "ωB97M-V in C-PCM": -43.1}, {"member": "Si(GeH₃)₂(SiH₃)–H", "ωB97M-V": -37.6, "PBE0-D3(BJ)": -30.3, "r²SCAN-D4": -42.1, "LC-ωPBE-D3(BJ)": -33.3, "CCSD(T)": -35.7, "ωB97M-V in C-PCM": -45.2}, {"member": "Si(GeH₃)₃–H", "ωB97M-V": -39.4, "PBE0-D3(BJ)": -31.9, "r²SCAN-D4": -43.9, "LC-ωPBE-D3(BJ)": -35.0, "CCSD(T)": -37.6, "ωB97M-V in C-PCM": -46.9}], "agreement": {"margin": 4.0, "all methods": {"on_each_member's_sign": {"agree": 4, "disagree": 0}, "on_each_pair's_order": {"agree": 1, "disagree": 0, "too_close_to_tell": 5}}, "PBE0-D3(BJ) against ωB97M-V": {"on_each_member's_sign": {"agree": 4, "disagree": 0}, "on_each_pair's_order": {"agree": 1, "disagree": 0, "too_close_to_tell": 5}, "mean_difference": 7.2, "mean_absolute_difference_as_percent_of_the_mean_size": 19.6, "mean_absolute_difference_in_changes_between_members_as_percent_of_their_mean_size": null}, "r²SCAN-D4 against ωB97M-V": {"on_each_member's_sign": {"agree": 4, "disagree": 0}, "on_each_pair's_order": {"agree": 1, "disagree": 0, "too_close_to_tell": 5}, "mean_difference": -4.38, "mean_absolute_difference_as_percent_of_the_mean_size": 11.9, "mean_absolute_difference_in_changes_between_members_as_percent_of_their_mean_size": null}, "LC-ωPBE-D3(BJ) against ωB97M-V": {"on_each_member's_sign": {"agree": 4, "disagree": 0}, "on_each_pair's_order": {"agree": 1, "disagree": 0, "too_close_to_tell": 5}, "mean_difference": 4.2, "mean_absolute_difference_as_percent_of_the_mean_size": 11.4, "mean_absolute_difference_in_changes_between_members_as_percent_of_their_mean_size": null}, "CCSD(T) against ωB97M-V": {"on_each_member's_sign": {"agree": 4, "disagree": 0}, "on_each_pair's_order": {"agree": 1, "disagree": 0, "too_close_to_tell": 5}, "mean_difference": 2.25, "mean_absolute_difference_as_percent_of_the_mean_size": 6.1, "mean_absolute_difference_in_changes_between_members_as_percent_of_their_mean_size": null}, "ωB97M-V in C-PCM against ωB97M-V": {"on_each_member's_sign": {"agree": 4, "disagree": 0}, "on_each_pair's_order": {"agree": 1, "disagree": 0, "too_close_to_tell": 5}, "mean_difference": -7.48, "mean_absolute_difference_as_percent_of_the_mean_size": 20.4, "mean_absolute_difference_in_changes_between_members_as_percent_of_their_mean_size": null}}}]}